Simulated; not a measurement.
{"formula": "MoNi14Ga", "space_group": "P4/mmm", "property": "orbital make-up of the electronic states", "method": {"name": "r²SCAN, with Löwdin's projections of the states", "program": "our DFT code", "known_error": "In our tests on 61 crystals, our DFT code and VASP agreed within 0.05 eV on a centre and 1 point on a share nine times in ten, but another choice of orbitals often changes a share by 10 to 60% of itself, and typically moves a centre by 0.1 eV, or by 0.3 for an early metal's d and 0.7 for a metal's p."}, "notes": ["Our DFT code projects the states on free atoms' orbitals, made orthogonal by Löwdin's method, and our own script averages over energy, so counts and shares are approximate.", "A shell's centre is the mean energy of the middle 80% of its filled states, over all its element's atoms, and its marks are the means around their 10% and 90% points. Its count includes its share of the bonds, so a formally empty shell has one too.", "Energies are from the Fermi level, and states are counted down to −12 eV, or −17 for Mo 4d, Ga 4s and Ga 4p. A shell may have gaps between its marks, so its centre is a mean and needn't be a level. Weight in a distant band can pull a mark far out, and the centre too.", "Densities of states are of both spins, and are converged to about 5%, except beside narrow peaks and in dips. Those at the Fermi level are averaged over about 0.1 eV, so beside a steep edge they take in its tail.", "The rest of the states lies in shells that aren't named, such as most elements' outer s, or in no orbital, as between the atoms. Most metals' empty p shells aren't projected on, so their neighbours' counts and shares take in part of that weight.", "The remaining notes are on the crystal's structure and ground state.", "r²SCAN can give a metal moments that are too large, or that the real one lacks, and can choose the wrong order."], "caution": "The crystal's structure or ground state is in some doubt; see the notes after the results.", "structure": {"cell": {"a": 4.991, "c": 7.019}, "sites": [["Mo", "1a", 0, 0, 0], ["Ni", "1b", 0, 0, 0.5], ["Ni", "1d", 0.5, 0.5, 0.5], ["Ni", "2e", 0, 0.5, 0.5], ["Ni", "2f", 0, 0.5, 0], ["Ni", "8r", 0.2503, 0.2503, 0.2552], ["Ga", "1c", 0.5, 0.5, 0]], "relaxed_in": "r²SCAN", "starting_structure": "a calculated one from the Alexandria database"}, "values": {"filled_shells": {"Mo 4d": {"electrons_per_atom": 5.4, "centre_eV": -3.55, "lower_mark_eV": -5.5, "upper_mark_eV": -0.8}, "Ni 3d": {"electrons_per_atom": 8.8, "centre_eV": -2.23, "lower_mark_eV": -4.2, "upper_mark_eV": -0.7}, "Ga 4s": {"electrons_per_atom": 1.3, "centre_eV": -8.06, "lower_mark_eV": -9.8, "upper_mark_eV": -3.5}, "Ga 4p": {"electrons_per_atom": 2.7, "centre_eV": -4.53, "lower_mark_eV": -6.9, "upper_mark_eV": -1.7}}, "states_at_the_fermi_level_per_eV_per_atom": 1.05, "mean_states_per_eV_per_atom_in_ranges_from_the_fermi_level": {"−1.5 to 0 eV": 1.74, "−0.3 to 0 eV": 0.96, "0 to 0.3 eV": 1.05, "0 to 1.5 eV": 0.69}, "shares_at_the_fermi_level_percent": {"Ni 3d": 88, "Mo 4d": 5, "Ga 4p": 2, "the rest": 5}, "states_at_the_fermi_level_per_eV_per_atom_of_its_element": {"Mo 4d": 0.86, "Ni 3d": 1.06, "Ga 4s": 0.022, "Ga 4p": 0.26}}, "ground_state": {"method": "r²SCAN", "program": "our DFT code", "energy_above_hull_meV_per_atom": 39, "magnetic_order": "ferromagnetic", "kind_of_order_is_decided_in_this_method": false}, "notes_on_the_results": {"notes": ["Within 1.5 eV of the Fermi level the density of states, per eV and atom and averaged over about 0.1 eV, is highest (2.73) at −1.10 eV. Within 1.5 eV of the Fermi level it is lowest (0.32) at the upper end of that range.", "The remaining notes are on the crystal's structure and ground state.", "The magnetic order is undecided, since the lowest states are too close to rank with confidence."]}, "run_times": {"this_property": ["Our DFT code, r²SCAN single point with density of states (16 atoms, 245 k-points, 1,690-point k-mesh for the density of states, spin-polarised): 2.1 min on 16 vCPUs (Intel Xeon)."]}}